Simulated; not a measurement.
{"formula": "BaMoF7", "space_group": "P2_1/m", "property": "Bader charges", "method": {"name": "r²SCAN+U (U = 2.7 eV on Mo), with Bader's analysis of the density", "program": "our DFT code", "known_error": "In our tests on over 100 crystals, our DFT code's and VASP's mean charges of an element differed by 0.01 e in the median, and by about 0.3 e at most, in perchlorates, where our DFT code's match a calculation with all the electrons."}, "notes": ["Sites are numbered by element in the order of the structure's list, and are given only where an element's atoms differ by 0.05 e or more.", "A Bader charge is not an oxidation state: in a salt it's usually smaller, and in an alloy it also counts how the atoms share the space.", "Our own script averages the atoms' charges, and gives any maximum of the density on a bond between two like atoms of a non-metal or metalloid to those atoms.", "The remaining notes are on the crystal's structure and ground state.", "The gap in r²SCAN+U may be too narrow, but a U on Mo or W can also open a gap in a crystal that is really a metal.", "r²SCAN+U can choose the wrong magnetic order, or give one to a crystal that really has none.", "A U can give moments to a compound with one d electron that really has none, as it does the metal SrVO₃, and VO₂, whose ions really pair."], "caution": "The crystal's structure or ground state is in some doubt; see the notes after the results.", "structure": {"cell": {"a": 5.006, "b": 7.483, "c": 6.909, "beta": 94.16}, "sites": [["Ba", "2e", 0.0351, 0.25, 0.3015], ["Mo", "2e", 0.4556, 0.25, 0.776], ["F", "2e", 0.1513, 0.25, 0.9329], ["F", "2e", 0.5789, 0.25, 0.5125], ["F", "2e", 0.6144, 0.25, 0.0428], ["F", "4f", 0.1984, 0.0802, 0.6439], ["F", "4f", 0.3272, 0.5408, 0.2062]], "relaxed_in": "r²SCAN+U (U = 2.7 eV on Mo)", "starting_structure": "a guess, made by putting other elements into another crystal's structure, and relaxing or resizing it with learned potentials"}, "values": {"mean_charges_e": {"Ba": 1.8, "Mo": 2.99, "F": -0.68}, "charges_of_unlike_sites_e": {"F1": -0.67, "F2": -0.7, "F3": -0.68, "F4": -0.71, "F5": -0.66}, "mean_basin_volumes_Å3": {"Ba": 23.5, "Mo": 8.9, "F": 13.8}}, "ground_state": {"method": "r²SCAN+U", "program": "our DFT code", "energy_above_hull_meV_per_atom": 0, "magnetic_order": "ferromagnetic", "kind_of_order_is_decided_in_this_method": false}, "notes_on_the_results": {"notes": ["The remaining notes are on the crystal's structure and ground state.", "Learned potentials relaxed some other structures of this formula and put them higher, and DFT didn't calculate them, so one may still be lower.", "The magnetic order is undecided, since the lowest states are too close to rank with confidence.", "The gap depends on the order: in r²SCAN+U and on the same k-points, another state, with opposed spins and no net moment, has a gap that is 0.06 eV wider."]}, "run_times": {"this_property": ["Our DFT code, r²SCAN+U single point with Bader charges (18 atoms, 160 k-points, spin-polarised): 39 s on 16 vCPUs (AMD EPYC)."]}}